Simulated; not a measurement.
{"formula": "Sc3PoI7", "space_group": "P3m1", "property": "Bader charges", "method": {"name": "r²SCAN+rVV10, with Bader's analysis of the density", "program": "our DFT code", "known_error": "In our tests on over 100 crystals, our DFT code's and VASP's mean charges of an element differed by 0.01 e in the median, and by about 0.3 e at most, in perchlorates, where our DFT code's match a calculation with all the electrons."}, "notes": ["A Bader charge is not an oxidation state: in a salt it's usually smaller, and in an alloy it also counts how the atoms share the space.", "Our own script averages the atoms' charges, and gives any maximum of the density on a bond between two like atoms of a non-metal or metalloid to those atoms.", "The values leave out spin–orbit coupling.", "The remaining notes are on the crystal's structure and ground state.", "Nearly all the compounds of Po from which the hull is built are copies of like elements' compounds, so a missing competing phase is likelier than usual.", "Without spin–orbit coupling, the gap in r²SCAN+rVV10 of a compound of Pb, Bi or Po can be far wider than the real one, as it is in PbTe and Bi₂Te₃.", "With spin–orbit coupling a gap in r²SCAN+rVV10 is usually too narrow, so it needn't be nearer the real one than the gap without."], "structure": {"cell": {"a": 8.255, "c": 6.82}, "sites": [["Sc", "3d", 0.1613, 0.8387, 0], ["Po", "1a", 0, 0, 0.2616], ["I", "1b", "1/3", "2/3", 0.7439], ["I", "3d", 0.4978, 0.5022, 0.2348], ["I", "3d", 0.8347, 0.1653, 0.7501]], "relaxed_in": "r²SCAN+rVV10", "starting_structure": "a guess, made by putting other elements into a structure that a learned potential had relaxed, and scaling its cell"}, "values": {"mean_charges_e": {"Sc": 1.75, "Po": -0.88, "I": -0.62}, "mean_basin_volumes_Å3": {"Sc": 11.6, "Po": 46.4, "I": 45.8}}, "ground_state": {"method": "r²SCAN+rVV10", "program": "our DFT code", "energy_above_hull_meV_per_atom": 8, "magnetic_order": "none"}, "run_times": {"this_property": ["Our DFT code, r²SCAN+rVV10 single point with Bader charges (11 atoms, 150 k-points): 1.9 min on 4 vCPUs (Intel Xeon)."]}}